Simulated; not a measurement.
{"step": "CH3CH2CH2CH* → CH3CH2CH2C* + H*", "face": "NbSi₂(10-12)", "about": "Part of a network of reactions for the thermal atomic layer deposition of NbSi2 on itself. The slab was cut from the crystal at rev-vdW-DF2's lattice (a = 4.810, c = 6.607 Å), and is 7.6 Å thick, with its lowest 52% of atoms held and Si outermost. In rev-vdW-DF2 it had the lowest surface energy, by only 1 to 3%, of 24 endings of 6 low-index faces that aren't polar, each in its smallest cell, at chemical potentials midway between those of the film's equilibria with its two neighbouring solids. In rev-vdW-DF2's tests of this slab with Cl, CO and an adatom, a finer k-mesh than the energies' moved an energy of adsorption by up to 0.006 eV (0.5%), a wider cell (where the site was the same) by 0.01 eV (1.0%), and more held layers by 0.03 eV (2.5%), where the percentages are of those energies' mean size.", "method": "Plane-wave PAW DFT in our DFT code. rev-vdW-DF2 made the structures and vibrations, from starts that learned potentials proposed, and r²SCAN+rVV10, optB88-vdW and RPBE are single points on those structures. optB88-vdW is close kin to rev-vdW-DF2, so their agreement shows little, and RPBE has no dispersion, so it binds large fragments too weakly. A star marks what is adsorbed. Each fragment is alone in its cell on a clean face, where a film that grows is crowded and rough. Energies are electronic, with no zero-point energy unless they say so. The slab is Nb27Si60, with its lowest 45 atoms held, in a cell of 1.53 nm² by 25 Å, with a dipole correction. Its k-mesh is 2×2 shifted for structures and 3×3 shifted for energies, which are extrapolated from a Gaussian smearing of 0.2 eV. Each energy had a search for lower electronic states. rev-vdW-DF2's also tested for a magnet, and the other methods have spin only where it found one. Wavenumbers are with the slab held still, so by the reduced mass the stretch of a bond to one of its atoms is too low, by up to about half where that atom is much the lighter. Reactants and products are each at their lowest found, and apart, from runs that aren't among those timed here. Atoms count as bonded within 1.22 times the sum of their covalent radii plus 0.1 Å, and hollows of different stacking aren't told apart.", "search": "The learned potential PET-MAD began 18 scans and 40 guesses with the bonds half made, and refined the lowest, which it also tried at 24 other places. Another learned potential climbed from 32 copies of the lowest tops. DFT tried 3 of the lowest paths, and a lower one may exist. Moves between sites and conformers are taken to be faster than the step. One calculator jumped between all these structures, which is the likely cause of any warning on its trajectory's energy.", "known_errors": ["Against 15 barriers of small molecules on Ru, Rh, Ir and NiAl, derived from measurements (three are those of functionals that match molecular beams, one of them RPBE), the mean absolute error was 0.41 eV (46% of the mean size) in rev-vdW-DF2, 0.50 (55%) in r²SCAN+rVV10, 0.35 (39%) in optB88-vdW and 0.16 (18%) in RPBE. On average rev-vdW-DF2 put the 7 from the gas 0.56 eV (77%) too low, the 5 splittings on the surface 0.29 eV (31%) too low and the 3 recombinations 0.28 eV (22%) too high. In rev-vdW-DF2, 29 differences between them of over 0.2 eV (0.87 on average) were 58% off, and 86% had the right sign. So rev-vdW-DF2 missed our pass mark (0.2 eV and 25%, with differences under 50% off and 85% right in sign). RPBE met it. Trends between faces are barely tested. No measured case had a halogen, a precursor or a large ligand, or was on Mo or a silicide.", "A random 162 steps were searched again on PET-MAD alone, about three times as hard and from another seed. In rev-vdW-DF2 its top was over 0.1 eV lower (about 14% of a typical barrier) in 24, and that much higher in 11. Only 10 of the lower ones were converged saddles that lead to the products, and those were at most 0.5 eV lower.", "As a test of the program alone, VASP made r²SCAN+rVV10 single points on the same structures for 1099 steps of smaller fragments without spin. Its barriers differed from our DFT code's by a mean 0.004 eV (0.6% of their mean size), and by at most 0.03."], "outcome": "The top is a saddle that was converged on DFT's forces, with a negative curvature along its mode. DFT relaxations from its two sides gave the structures before and after it. Those could stop at 0.05 eV/Å, so either may be a shelf and no true minimum.", "top_above_the_reactants_eV": {"rev-vdW-DF2": 0.49, "r²SCAN+rVV10": 0.58, "optB88-vdW": 0.54, "RPBE": 0.63, "range": "0.14 eV, 25% of their mean size (0.09 eV without RPBE)"}, "reaction_energy_eV": {"rev-vdW-DF2": -0.21, "r²SCAN+rVV10": -0.22, "optB88-vdW": -0.2, "RPBE": -0.21, "range": "0.02 eV, 10% of their mean size (0.02 eV without RPBE)", "signs": "agree"}, "rates": {"about": "By transition-state theory, at kT/h over the highest in free energy of the top and the two sides, with no tunnelling, diffusion or count of equivalent paths. Where two fragments meet, a constant is per site, and is to be multiplied by both coverages. The adsorbate's atoms vibrate harmonically on a rigid slab, with imaginary modes and those under 50 cm⁻¹ raised to that, which understates the entropy of what is loosely bound.", "°C": [200, 300, 400], "forward": {"rev-vdW-DF2_zero_point_change_to_the_top_eV": -0.14, "rev-vdW-DF2_prefactor_over_the_top_at_300_°C_per_s": "4.5e+12", "log10_rate_constant_per_s": {"rev-vdW-DF2": [8.8, 9.6, 10.1], "r²SCAN+rVV10": [7.9, 8.8, 9.4], "optB88-vdW": [8.3, 9.1, 9.7], "RPBE": [7.4, 8.4, 9.1], "range": [1.4, 1.2, 1.0], "range_without_RPBE": [0.9, 0.8, 0.7]}}, "backward": {"rev-vdW-DF2_zero_point_change_to_the_top_eV": -0.04, "rev-vdW-DF2_prefactor_over_the_top_at_300_°C_per_s": "2.9e+12", "log10_rate_constant_per_s": {"rev-vdW-DF2": [5.4, 6.7, 7.5], "r²SCAN+rVV10": [4.3, 5.8, 6.8], "optB88-vdW": [5.0, 6.3, 7.3], "RPBE": [4.0, 5.5, 6.6], "range": [1.4, 1.2, 0.9], "range_without_RPBE": [1.1, 0.9, 0.7]}}}, "in_rev-vdW-DF2": {"apart": {"CH3CH2CH2CH*": "C to 1 Nb and 2 Si; H to 1 Nb", "CH3CH2CH2C*": "C to 1 Nb and 2 Si", "H*": "H to 1 Nb and 1 Si"}, "along_the_path": {"before": {"eV_against_the_top_on_the_structures_mesh": -0.38, "parting_C1–H2_Å": 1.16, "bonded": "C to 1 Nb and 2 Si; H to 1 Nb"}, "top": {"eV_against_the_top_on_the_structures_mesh": 0.0, "parting_C1–H2_Å": 1.6, "bonded": "C to 1 Nb and 2 Si; H to 1 Nb"}, "after": {"eV_against_the_top_on_the_structures_mesh": -0.37, "parting_C1–H2_Å": 2.3, "bonded": "C to 1 Nb and 2 Si; H to 2 Nb"}}, "at_the_top": {"bonds_to_the_slab_Å": {"C1–Si(s)": [1.88, 1.94], "C1–Nb(s)": [2.37], "H2–Nb(s)": [1.88]}, "own_bonds_Å": {"C1–C3": 1.54, "C3–C6": 1.53, "C6–C9": 1.52}, "bader_charge_e": -1.62, "bader_charges_e": {"C1": -1.51, "C3": 0.06, "C6": 0.06, "C9": 0.02}, "work_function_eV": {"clean": 4.98, "with_it": 4.68}, "d_band_centre_of_the_bonded_atoms_when_clean_eV": 0.59, "largest_move_of_a_slab_atom_Å": 0.55, "wavenumbers_cm-1": "1016i 61 84 128 148 212 271 347 414 507 567 679 754 853 869 968 1057 1069 1080 1216 1247 1298 1326 1359 1419 1424 1441 1445 1521 2883 2903 2922 2926 2952 2987 3005", "structure_Å": "C1 0.00 0.00 0.37; H2 1.06 -1.05 -0.22; C3 0.44 -0.31 1.80; H4 0.31 -1.40 1.97; H5 1.53 -0.12 1.90; C6 -0.31 0.45 2.90; H7 -1.38 0.17 2.87; H8 0.07 0.08 3.87; C9 -0.17 1.96 2.83; H10 -0.65 2.37 1.93; H11 0.89 2.27 2.82; H12 -0.65 2.45 3.70; Nb(s) -0.21 -1.35 -1.57; Si(s) 0.69 1.43 -0.63; Si(s) -1.91 -0.06 0.05"}}, "run_times": ["a search for a fragment's poses with the learned potential PET-MAD (99 atoms): 538 s on 16 vCPUs (AMD EPYC).", "a search for a step's saddles with the learned potential PET-MAD (99 atoms): 685 s on 16 vCPUs (Intel Xeon).", "rev-vdW-DF2 search for a saddle and its ends in our DFT code, with the learned potential PET-MAD choosing the steps (99 atoms): 560 s on 16 vCPUs (AMD EPYC).", "rev-vdW-DF2 relaxation of a slab in our DFT code (87 atoms): 33 s on 16 vCPUs (AMD EPYC).", "rev-vdW-DF2 single point on a slab in our DFT code, with a search for lower electronic states, 3 runs (87 to 99 atoms): 16 to 254 s each on 16 vCPUs (AMD EPYC).", "r²SCAN+rVV10 single point on a slab in our DFT code, with a search for lower electronic states, 2 runs (87 to 99 atoms): 89 to 721 s each on 16 vCPUs (AMD EPYC, Intel Xeon).", "optB88-vdW single point on a slab in our DFT code, with a search for lower electronic states, 2 runs (87 to 99 atoms): 47 to 48 s each on 16 vCPUs (AMD EPYC).", "RPBE single point on a slab in our DFT code, with a search for lower electronic states, 2 runs (87 to 99 atoms): 24 to 55 s each on 16 vCPUs (AMD EPYC, Intel Xeon).", "searches for saddles and their ends with a learned potential, and not DFT (99 atoms): 15 s on one shared H100.", "rev-vdW-DF2 force constants of an adsorbate by finite differences in our DFT code, 2 runs (99 atoms): 1,396 to 1,817 s each on 16 vCPUs (Intel Xeon)."]}